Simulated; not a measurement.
{"title": "Si dissolved in OsAl", "series": ["Guests in OsAl, on the Al site", "Guests in OsAl, on the Os site", "Si in intermetallic compounds, on a host atom's site"], "method": "Plane-wave PAW DFT in our DFT code, in a neutral periodic cell of the ideal crystal, of fixed size, at 0 K, with no zero-point energy or spin–orbit coupling. The learned potential PET-MAD-S 1.6 proposed starting structures, and gives none of the values. r²SCAN relaxed them with quicker settings: a 2×2×2 k-mesh, a smearing of 0.2 eV, coarser grids, larger cores for a host's late metals, and plane waves that fade out around 390 eV. r²SCAN's energies are single points at those structures, on a 5×5×5 mesh (interpolated from a coarser one) with that cutoff at 570 eV and a search for lower electronic and magnetic states, and are extrapolated from a smearing of 0.1 eV to none. PBEsol, RPBE and optB86b-vdW gave single points on the coarse mesh, with spin only where r²SCAN has moments and with those structures stretched to each one's own lattice, and take r²SCAN's correction for the mesh.", "definitions": "A solution energy is that of putting one guest atom in the crystal, and is positive where that costs energy. The guest comes from diamond-cubic Si. A removed host atom goes to a reservoir at either of two limits. Each is where the host meets that pure element (hexagonal close-packed Os; face-centred cubic Al) or, if that comes first, where the other element's vacancies cost nothing. Each method has its own limits, which are named as in r²SCAN. These are outer bounds, which ignore antisites, the host's other compounds and any that the guest would form. A relaxation volume is by how much the defect would swell a free crystal, from the cell's pressure. The strain energy is roughly what that swelling would take off the solution energy, and hasn't been taken off. A route's highest saddle includes the making of any vacancy, and so is its activation energy in equilibrium, along its easiest direction. Routes and sites that aren't listed aren't compared, and may be lower.", "known_errors": "These solution energies haven't been checked against measurements. In compounds, activation energies were on average 51% off the measured ones, and 9 of 10 were too high. That misses our mark for the values. In tests, a final mesh 1.6 times as dense moved 9 solution energies by 0.03 eV on average (0.9% of their size, and 0.06 eV at most). Cells of twice the size moved 15 solution energies by 0.05 eV on average (1.4% of their size, and 0.19 eV at most). VASP in our DFT code's place moved 9 solution energies by 0.01 eV on average (0.3% of their size, and 0.03 eV at most).", "doubts": ["Some of these results are doubtful; see the notes after them."], "host": {"name": "OsAl", "structure": "CsCl type", "space_group": "Pm-3m (221)", "r²SCAN lattice constants, Å": [2.998, 2.998, 2.998], "r²SCAN bulk modulus, GPa": 253, "supercell": "108 sites, at least 12.72 Å from their images", "formation energy, eV per atom": {"r²SCAN": -0.44, "PBEsol": -0.35, "RPBE": -0.36, "optB86b-vdW": -0.37}, "r²SCAN mean Bader charges, e": {"Os": -2.29, "Al": 2.29}, "r²SCAN chemical potentials, in eV from the pure elements'": {"Os-rich": {"Os": 0.0, "Al": -0.89}, "Al-rich": {"Os": -0.89, "Al": 0.0}}}, "sites": {"on the Os site": {"solution energy, eV": {"against pure Os": {"r²SCAN": 0.72, "PBEsol": 0.52, "RPBE": 0.7, "optB86b-vdW": 0.72}, "Os-rich": {"r²SCAN": 0.72, "PBEsol": 0.52, "RPBE": 0.7, "optB86b-vdW": 0.72}, "Al-rich": {"r²SCAN": -0.17, "PBEsol": -0.19, "RPBE": -0.02, "optB86b-vdW": -0.02}}, "agreement": "r²SCAN, PBEsol, RPBE and optB86b-vdW put its value against pure Os from 0.52 to 0.72 eV, a spread of 28% of r²SCAN's value.", "in r²SCAN": {"guest's nearest atoms' distances, Å": {"Al": [2.68, 2.68, 2.69, 2.69, 2.69, 2.69, 2.69, 2.7], "Os": [2.93, 2.94, 2.94, 2.95, 2.96, 2.97]}, "guest's Bader charge, e": -0.8, "guest's Bader volume, Å³": 17.7, "guest's moment, μB": 0.0, "relaxation volume, Å³": 1.2, "those distances in the perfect crystal, Å": {"Al": [2.6, 2.6, 2.6, 2.6, 2.6, 2.6, 2.6, 2.6], "Os": [3.0, 3.0, 3.0, 3.0, 3.0, 3.0]}, "guest's distance from the site, Å": 0.01, "largest move of a host atom, Å": 0.1, "strain energy of the fixed cell, eV": 0.0, "atoms around the guest (x y z from it, Å)": "Al -1.55 -1.55 -1.54; Al -1.55 1.56 -1.54; Al -1.54 -1.55 1.56; Al 1.56 -1.55 -1.54; Al 1.56 1.56 -1.54; Al -1.54 1.56 1.56; Al 1.56 -1.55 1.56; Al 1.56 1.55 1.55; Os -2.93 0.00 0.01; Os 0.01 -2.94 0.01; Os 0.01 0.00 -2.94; Os 0.01 2.95 0.01; Os 2.96 0.00 0.01; Os 0.01 0.00 2.97"}}, "on the Al site": {"solution energy, eV": {"against pure Al": {"r²SCAN": -0.24, "PBEsol": -0.48, "RPBE": -0.23, "optB86b-vdW": -0.2}, "Os-rich": {"r²SCAN": -1.13, "PBEsol": -1.19, "RPBE": -0.95, "optB86b-vdW": -0.94}, "Al-rich": {"r²SCAN": -0.24, "PBEsol": -0.48, "RPBE": -0.23, "optB86b-vdW": -0.2}}, "agreement": "r²SCAN, PBEsol, RPBE and optB86b-vdW put its value against pure Al from -0.48 to -0.20 eV, a spread of 117% of r²SCAN's value.", "in r²SCAN": {"guest's nearest atoms' distances, Å": {"Os": [2.54, 2.54, 2.54, 2.54, 2.54, 2.54, 2.54, 2.54], "Al": [3.03, 3.04, 3.04, 3.04, 3.04, 3.04]}, "guest's Bader charge, e": 1.0, "guest's Bader volume, Å³": 8.9, "guest's moment, μB": 0.0, "relaxation volume, Å³": -2.0, "those distances in the perfect crystal, Å": {"Os": [2.6, 2.6, 2.6, 2.6, 2.6, 2.6, 2.6, 2.6], "Al": [3.0, 3.0, 3.0, 3.0, 3.0, 3.0]}, "guest's distance from the site, Å": 0.0, "largest move of a host atom, Å": 0.06, "strain energy of the fixed cell, eV": 0.0, "atoms around the guest (x y z from it, Å)": "Os -1.46 1.47 1.47; Os 1.46 -1.47 -1.47; Os 1.46 -1.47 1.47; Os 1.47 1.47 -1.47; Os -1.47 -1.46 1.47; Os -1.47 -1.46 -1.47; Os -1.46 1.47 -1.47; Os 1.47 1.47 1.47; Al 0.00 0.00 3.03; Al 3.04 0.00 0.00; Al 0.00 0.00 -3.04; Al 0.00 -3.04 0.00; Al 0.00 3.04 0.00; Al -3.04 0.00 0.00"}}}, "compared": {"Os-rich": {"lowest of these sites": {"r²SCAN": "Al site", "PBEsol": "Al site", "RPBE": "Al site", "optB86b-vdW": "Al site"}, "each route's highest saddle over the guest on its lowest site, eV": {"by Os vacancies": {"r²SCAN": 4.78, "PBEsol": 4.75, "RPBE": 4.34, "optB86b-vdW": 4.59}, "by Al vacancies": {"r²SCAN": 6.11, "PBEsol": 6.03, "RPBE": 5.49, "optB86b-vdW": 5.69}}, "lowest of these routes": {"r²SCAN": "by Os vacancies", "PBEsol": "by Os vacancies", "RPBE": "by Os vacancies", "optB86b-vdW": "by Os vacancies"}}, "Al-rich": {"lowest of these sites": {"r²SCAN": "Al site", "PBEsol": "Al site", "RPBE": "Al site", "optB86b-vdW": "Al site"}, "each route's highest saddle over the guest on its lowest site, or in a pair with a vacancy where that lies lower, eV": {"by Os vacancies": {"PBEsol": 2.64, "RPBE": 2.39, "optB86b-vdW": 2.47}, "by Al vacancies": {"r²SCAN": 7.44, "PBEsol": 6.74, "RPBE": 6.44, "optB86b-vdW": 6.52}}, "such a pair's depth under the lowest site, with its vacancy paid for and with no clusters, eV": {"on Os sites": {"r²SCAN": 0.45, "PBEsol": -0.02, "RPBE": 0.22, "optB86b-vdW": 0.09}}, "lowest of these routes": {"r²SCAN": "by Os vacancies", "PBEsol": "by Os vacancies", "RPBE": "by Os vacancies", "optB86b-vdW": "by Os vacancies"}}}, "notes_on_the_results": {"doubts": ["The route by Os vacancies has doubts, which its own record lists.", "The route by Al vacancies has doubts, which its own record lists."]}, "run_times": ["r²SCAN relaxation of the perfect supercell, in our DFT code (108 atoms): 31 s on 16 vCPUs (AMD EPYC).", "r²SCAN single points at the full cutoff, on the fine mesh with a search for lower electronic states, and on the coarse mesh, in our DFT code, 3 runs (108 atoms): 37 to 45 s each on one H100.", "single points in PBEsol, RPBE, optB86b-vdW, in our DFT code, 3 runs (108 atoms): 11 to 16 s each on one H100.", "relaxations of a reference crystal or molecule in each functional, in our DFT code, 8 runs (1 to 8 atoms): 6 to 31 s each on 8 vCPUs (AMD EPYC).", "a search for single sites' forms with the learned potential PET-MAD-S 1.6, which only proposes structures, 2 runs (108 atoms): 118 to 124 s each on 4 vCPUs (AMD EPYC).", "r²SCAN relaxations of one site, in our DFT code, 2 runs (108 atoms): 36 to 43 s each on 8 vCPUs (AMD EPYC 9755)."]}